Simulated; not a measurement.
{"formula": "TiCoNiGa", "space_group": "F-43m", "property": "plasma frequency and Fermi velocity", "method": {"name": "r²SCAN", "program": "The DFT code and BoltzTraP2 26.3.1", "known_error": "In our tests on 28 metals, its plasma frequencies missed the measured ones by 13% in the median and were mostly too high, most of all in the magnets Fe and FeSn, at 1.7 and 2.6 times the measured."}, "notes": ["BoltzTraP2 interpolated the bands from 145 irreducible k-points. The sums over the Fermi surface are at 300 K, without spin–orbit coupling. The plasma frequency is Drude's, unscreened. All electrons are taken to have one mean free path λ, which isn't calculated. Correlations that make electrons heavier are left out.", "These are the figures of the magnetic order that is given, and can change much with that order.", "The remaining notes are on the crystal's structure and ground state.", "r²SCAN can give a metal moments that are too large, or that the real one lacks, and can choose the wrong order."], "structure": {"cell": {"a": 5.845}, "sites": [["Ti", "4a", 0, 0, 0], ["Co", "4c", 0.25, 0.25, 0.25], ["Ni", "4d", 0.75, 0.75, 0.75], ["Ga", "4b", 0.5, 0.5, 0.5]], "relaxed_in": "r²SCAN", "starting_structure": "a calculated one from the Open Quantum Materials Database"}, "values": {"plasma_frequency_eV": 3.08, "rms_fermi_velocity_1e5_m_per_s": 4.81, "resistivity_times_mean_free_path_1e-16_ohm_m2": 25.6, "spin_polarisation_of_current_percent": 100}, "ground_state": {"method": "r²SCAN", "program": "dft", "energy_above_hull_meV_per_atom": 0, "magnetic_order": "ferromagnetic"}, "notes_on_the_results": {"notes": ["The mean plasma frequency is 3.08 eV for the majority spin and 0.08 eV for the minority spin, which add in squares. In these sums the two spins have 0.19 and 0.00 states per eV and atom. With one relaxation time, the current's spin polarisation is 100%, in favour of the majority spin."]}, "run_times": {"this_property": ["r²SCAN single point with band energies, 3 runs (4 atoms, 16×16×16 k-mesh, spin-polarised): from 30 s (bands at 320 k-points) to 35 s (bands at 145 k-points) on 4 vCPUs, summing to 97 s.", "BoltzTraP2, band interpolation and Boltzmann transport, 2 runs (4 atoms, 8 bands): 9 s (56 irreducible k-points) and 9 s (145 irreducible k-points) on 4 vCPUs (AMD EPYC).", "Together these used 7.7 vCPU-minutes."]}}